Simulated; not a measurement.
{"formula": "NbAt4", "space_group": "C2/m", "property": "electric field gradients and quadrupole couplings", "method": {"name": "r²SCAN+rVV10", "program": "dft", "known_error": "In our tests on 74 crystals, 83 quadrupole couplings of various elements lay typically 10% from the measured ones, and within 25% four times in five, though small ones can be far off."}, "notes": ["The gradients are for atoms at rest. Vzz is the tensor's principal value of largest size. A coupling is the size of eQVzz/h, for the isotope's tabulated quadrupole moment Q (Stone, IAEA, INDC(NDS)-0833, 2021). A site's number counts its element's sites in the structure's order.", "Spin–orbit coupling is left out, which can move the gradients at and beside At. In our tests it moved some heavy elements' by next to nothing, and Bi's in Bi₂Se₃ by over half.", "We haven't compared a gradient at At1, At2 and At3 with measurement, so the known error doesn't cover it.", "The remaining notes are on the crystal's structure and ground state.", "Nearly all the compounds of At from which the hull is built are copies of like elements' compounds, so a missing competing phase is likelier than usual.", "Spin–orbit coupling, left out unless a result names it, is strong in At. In our r²SCAN tests it raised four astatides' formation energies by 0.2 eV per At atom, lowered KAtF₄'s by as much, and narrowed the astatides' gaps by up to 0.9 eV.", "With spin–orbit coupling a gap in r²SCAN+rVV10 is usually too narrow, so it needn't be nearer the real one than the gap without."], "caution": "The crystal's structure or ground state is in some doubt; see the notes after the results.", "values": {"sites": {"Nb": {"Vzz_1e21_V_per_m2": 3.65, "asymmetry": 0.42, "Vzz_axis": "towards a neighbouring At", "isotope": "93Nb", "quadrupole_coupling_size_MHz": 28.2, "highest_NQR_line_MHz": 4.63}, "At1": {"Vzz_1e21_V_per_m2": -47.2, "asymmetry": 0.03}, "At2": {"Vzz_1e21_V_per_m2": -79.6, "asymmetry": 0.39}, "At3": {"Vzz_1e21_V_per_m2": 48.7, "asymmetry": 0.31}}}, "structure": {"cell": {"a": 13.57, "b": 7.932, "c": 9.636, "beta": 131.51}, "sites": [["Nb", "4g", 0, 0.209, 0], ["At", "4i", 0.2243, 0, 0.1761], ["At", "4i", 0.3073, 0, 0.8461], ["At", "8j", 0.0388, 0.2444, 0.324]], "relaxed_in": "r²SCAN+rVV10", "starting_structure": "a guess, made by putting other elements into another crystal's structure, with its cell estimated from like compounds, by learned potentials and a fit to DFT's volumes"}, "ground_state": {"method": "r²SCAN+rVV10", "program": "dft", "energy_above_hull_meV_per_atom": 0, "magnetic_order": "none"}, "notes_on_the_results": {"notes": ["By Löwdin's projections, Nb's d orbitals hold 4.10 electrons, and dxy + dx²−y² − (dxz + dyz)/2 − dz² is +0.46, with z along the axis of Vzz. These counts move charge from anions to cations, so they compare only between sites with like neighbours, and to about 0.03 electron. A positive imbalance makes Vzz more positive, but uneven p orbitals, which aren't counted, often outweigh it.", "The remaining notes are on the crystal's structure and ground state.", "One compound that might be among its lowest competing phases, Nb₆At₁₁ (structure by analogy, space group Pccn, with 68 atoms in its primitive cell), went uncalculated, so the energy above the hull may be too low.", "In r²SCAN+rVV10, a gap as narrow as this crystal's is often half the real one, or less.", "Spin–orbit coupling takes the ground state's density of states at the Fermi level from 0.00 to 0.56 per eV per atom."]}, "run_times": {"this_property": ["r²SCAN+rVV10 single point with electric field gradients (10 atoms, 100 k-points): 13 s on 16 vCPUs (Intel Xeon).", "r²SCAN+rVV10 single point (10 atoms, 100 k-points): 20 s on 16 vCPUs (Intel Xeon).", "Together these used 8.8 vCPU-minutes."]}}